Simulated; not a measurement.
{"formula": "RbGd3F10", "space_group": "P6_3mc", "property": "effective masses", "method": {"name": "r²SCAN without spin–orbit coupling or phonons, as the bare bands' conductivity masses, averaged over each edge's carriers at 300 K", "program": "The DFT code and BoltzTraP2 26.3.1"}, "notes": ["A carrier's mass is the harmonic mean over directions.", "The distance to the next band is the least at one k-point, among the states within 0.1 eV of the edge.", "The masses are averaged over magnetic domains.", "Spin–orbit coupling on its heavy atoms can change the masses markedly.", "The moments are held in their order, which a real crystal may have lost at 300 K. Another order, even of nearly the same energy, can halve or double a heavy mass.", "Values are capped at 50 mₑ. A heavier mass is only rough, and the interpolation's noise can make it far too light.", "The remaining notes are on the crystal's structure and ground state.", "The gap of a halide in r²SCAN is typically 25 to 35% too narrow, by our tests.", "r²SCAN can choose the wrong magnetic order, or give one to a crystal that really has none."], "caution": "Some of these results are doubtful; see the notes after them.", "structure": {"cell": {"a": 8.334, "c": 13.619}, "sites": [["Rb", "2a", 0, 0, 0], ["Rb", "2b", "1/3", "2/3", 0.2528], ["Gd", "6c", 0.1741, 0.8259, 0.7466], ["Gd", "6c", 0.4939, 0.5061, 0.507], ["F", "2b", "1/3", "2/3", 0.4617], ["F", "2b", "1/3", "2/3", 0.7956], ["F", "6c", 0.1103, 0.8897, 0.2133], ["F", "6c", 0.1842, 0.8158, 0.5709], ["F", "6c", 0.222, 0.778, 0.0442], ["F", "6c", 0.4807, 0.5193, 0.682], ["F", "12d", 0.0028, 0.3373, 0.8767]], "relaxed_in": "r²SCAN", "starting_structure": "a measured one from the Crystallography Open Database"}, "values": {"electron_mass_mₑ": "over 50", "electron_masses_by_direction_mₑ": {"in the ab plane": "over 50", "along c": "over 50"}, "electron_density_of_states_mass_mₑ": 38, "effective_density_of_conduction_states_at_300_K_per_cm3": 5.9e+21, "conduction_bottom_at": "L", "distance_to_the_next_conduction_band_of_its_spin_eV": 0.0, "hole_mass_mₑ": 37, "hole_masses_by_direction_mₑ": {"in the ab plane": 25, "along c": "over 50"}, "hole_density_of_states_mass_mₑ": 13, "effective_density_of_valence_states_at_300_K_per_cm3": 1.2e+21, "valence_top_at": "Γ", "distance_to_the_next_valence_band_of_its_spin_eV": 0.03}, "ground_state": {"method": "r²SCAN", "program": "dft", "energy_above_hull_meV_per_atom": 0, "magnetic_order": "antiferromagnetic", "kind_of_order_is_decided_in_this_method": false}, "notes_on_the_results": {"notes": ["The conduction band comes within 0.02 eV of its bottom at Γ too.", "Electrons, whose edge lies at L: 190 mₑ in the ab plane and 8400 along c, with a harmonic mean of 290. Their band comes within 0.02 eV of that edge at Γ, where the gap counts as direct. Their density-of-states mass, with all bands and valleys, is 38.3 mₑ. At the edge's own wavevector, the next band of its spin lies 0.01 eV higher. Among the states within 0.1 eV of the edge, that vertical distance falls to zero.", "Holes, whose edge lies at Γ: 24.8 mₑ in the ab plane and 850 along c, with a harmonic mean of 36.6. Their density-of-states mass, with all bands and valleys, is 13.3 mₑ. At the edge's own wavevector, the next band of its spin lies 0.03 eV lower. Among the states within 0.1 eV of the edge, that vertical distance is no smaller.", "The conduction bottom is probably gadolinium's empty 4f level, as it chiefly was in 161 of the 162 similar crystals with such heavy electrons whose edges we analysed. The electrons' masses then depend strongly on where that level falls, and in one repeat a second code's was nearly three times as heavy.", "The interpolation failed our checks on a uniform k-mesh of 75 points, so these masses are from one of 245, with any finer points near the band edges.", "The remaining notes are on the crystal's structure and ground state.", "The magnetic order is undecided, since the lowest states are too close to rank with confidence."], "on_the_method": {"known_error": "We have no test on magnets or on bands as narrow as its electrons' and holes', whose masses depend strongly on the functional, and whose real carriers often hop as small polarons."}}, "run_times": {"this_property": ["r²SCAN single point with band energies, 16 runs (56 atoms, 75 k-points, spin-polarised): from 2.3 min (bands at 24 k-points) to 7.0 min (bands at 108 k-points) on 16 vCPUs (AMD EPYC), summing to 84 min.", "BoltzTraP2, band interpolation and Boltzmann transport, 2 runs (56 atoms, 158 bands): 13 s (24 irreducible k-points) and 18 s (72 irreducible k-points) on 4 vCPUs (AMD EPYC).", "Together these used 22 vCPU-hours."]}}